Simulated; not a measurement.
{"formula": "ZnNi4O8", "space_group": "R-3m", "property": "band gap", "method": {"name": "HSE06, without phonons or spin–orbit coupling", "program": "dft", "known_error": "In our tests on 44 magnetic insulators of 3d metals, HSE06 missed the measured gap, mostly an edge of absorption, by 0.7 eV on average, and was usually too wide."}, "notes": ["Whether the gap is direct is judged in the zone of the magnetic cell, which is twice as large as the crystal's primitive cell and folds its bands.", "HSE06 can hold up moments and open a false gap in a compound that is really a metal, as many with one d electron or a mixed valence are.", "The remaining notes are on the crystal's structure and ground state.", "r²SCAN+U can choose the wrong magnetic order, or give one to a crystal that really has none."], "structure": {"cell": {"a": 5.654, "c": 14.817}, "sites": [["Zn", "3a", 0, 0, 0], ["Ni", "3b", 0, 0, 0.5], ["Ni", "9d", 0.5, 0, 0.5], ["O", "6c", 0, 0, 0.2305], ["O", "18h", 0.1539, 0.8461, 0.099]], "relaxed_in": "r²SCAN+U (U = 2.4 eV on Ni)", "starting_structure": "a calculated one from the Alexandria database"}, "values": {"band_gap_eV": 1.48, "gap_type": "direct", "least_direct_gap_eV": 1.48, "sizes_of_the_largest_moments_within_atomic_spheres_μB": {"Ni": 1.71}}, "ground_state": {"method": "r²SCAN+U", "program": "dft", "energy_above_hull_meV_per_atom": 85, "band_gap_eV": 0.29, "magnetic_order": "antiferromagnetic"}, "run_times": {"this_property": ["HSE06 single point with band energies, 2 runs (26 atoms, 24 k-points, spin-polarised): 4.1 min (bands at 5 k-points) and 7.3 min (bands at 1 k-point) on 16 vCPUs (AMD EPYC)."]}}